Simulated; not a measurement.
{"formula": "PdPt2", "space_group": "I4/mmm", "property": "electric field gradients and quadrupole couplings", "method": {"name": "r²SCAN", "program": "dft", "known_error": "In our tests on 74 crystals, none a known magnet or with a U, 83 quadrupole couplings lay typically 10% from the measured ones, but small ones can be far off, and in four salts with nearly degenerate d orbitals Fe's Mössbauer splittings were mostly 1.6 to 3 times too large."}, "notes": ["Spin–orbit coupling is left out, which can move the gradients at and beside Pt. In our tests it moved some heavy elements' by next to nothing, and Bi's in Bi₂Se₃ by over half.", "The gradients are those of the magnetic state, whose order, uneven filling of the orbitals or slight distortion can give a site a gradient or an asymmetry that the structure's symmetry forbids.", "The remaining notes are on the crystal's structure and ground state.", "Another structure of this formula, one from our own calculations in space group P-1, lies 12 meV per atom below the crystal."], "caution": "Some of these results are doubtful; see the notes after them.", "structure": {"cell": {"a": 2.773, "c": 11.834}, "sites": [["Pd", "2a", 0, 0, 0], ["Pt", "4e", 0, 0, 0.3337]], "relaxed_in": "r²SCAN", "starting_structure": "a calculated one from the Alexandria database"}, "values": {"sites": null}, "ground_state": {"method": "r²SCAN", "program": "dft", "energy_above_hull_meV_per_atom": 14, "magnetic_order": "ferromagnetic"}, "notes_on_the_results": {"notes": ["The gradients are for atoms at rest. Vzz is the tensor's principal value of largest size, in 10²¹ V/m², and η its asymmetry. None is given as a value, since a gradient at Pt didn't settle.", "The gradient at Pt didn't settle, since its Vzz of about +0.06 changes by 0.06 on a coarser mesh of k-points.", "Vzz at other sites: Pd +1.58.", "At another element's site that isn't called unsure, a coarser mesh of k-points may change the gradient by up to a quarter, or by 0.04 × 10²¹ V/m² where it is small.", "The remaining notes are on the crystal's structure and ground state.", "DFT often gives a metal weak moments that the real one lacks, so this one's may not be real.", "The moments vanish in a run with spin–orbit coupling, so the magnetic order that is given may exist only without it."]}, "run_times": {"this_property": ["r²SCAN single point with electric field gradients, 2 runs (6 atoms, spin-polarised, 800 eV cutoff): 21 s (2,048 k-points) and 73 s (4,410 k-points) on 16 vCPUs (AMD EPYC)."]}}